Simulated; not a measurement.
{"material": "amorphous Hf₈₀La₂₀ oxide", "family": "amorphous high-κ oxides", "design": {"base": "Hf", "second": "La", "second_percent": 20, "third": null, "third_percent": 0, "fourth": null, "fourth_percent": 0, "nitrogen": 0}, "nominal_atomic_percent": {"Hf": 27.59, "La": 6.9, "O": 65.52}, "method": "One cell of this glass, which learned potentials quenched from the melt and DFT then relaxed. One cell's values scatter about the glass's. Springs kept the hot anions from pairing. So fast a quench leaves more disorder than a real glass has, and the composition may really crystallise or unmix. VASP then calculated the cells in r²SCAN+rVV10 at one k-point, without spin. A cell counts as relaxed if no force is over 0.15 eV/Å. A learned potential proposes how the ions follow a strain or a field, and directions in which it slides are pinned. That can leave one cell's modulus a fifth too high. The moduli are Voigt's averages, an upper bound. Neighbours are counted within 1.32 times the cation's usual distance to its three nearest anions, and their means are over the cations. The mean bond length averages each kind of bond's median. The formation energy is from the elements' crystals and molecules, whose runs had their own cutoff and k-meshes, with no correction. The electrons' responses are plain r²SCAN's. The spectrum is of independent electrons on a finer mesh, with the empty bands raised by HSE06's shift. Tauc's line is fitted where α is 30,000 to 200,000 per cm, and no gap is given where it ends well below the cells' lowest transitions. The index is at 633 nm, from ε∞ in a finite field, with that spectrum's dispersion.", "check_against_measurements": {"summary": "Against measurements on dense films and bulk glasses of oxides and oxynitrides, this method's mean error, and its root-mean-square error in a change, were: density 1% low and 5% (45 cases); Young's modulus 18% low and 21% (29 cases); index 1% high and 3% (34 cases); dielectric constant κ 3% low and 37% (76 cases); Tauc gap 13% low and 23% (31 cases, and 1 with no value). Over amorphous materials of all sorts, they were 1% high and 2% for 50 bond lengths, and 1% high and 13% for 53 coordination numbers. No formation energy or thermal conductivity was compared.", "properties": {"density": {"bar": "met", "least_change_taken_as_resolved": "12%"}, "Young's modulus": {"bar": "missed, with an error in a change of 21% (23% among films), against a bar of 11% and 64% for predicting no change", "least_change_taken_as_resolved": "26%"}, "refractive index": {"bar": "missed, with an error in a change of 4.1% among films, against a bar of 3.5% and 19% for predicting no change", "least_change_taken_as_resolved": "7%"}, "dielectric constant κ": {"bar": "missed, with an error in a change of 37% (45% among films), against a bar of 15% and 90% for predicting no change", "least_change_taken_as_resolved": "57%"}, "Tauc gap": {"bar": "missed, with an error in a change of 23%, against a bar of 9% and 39% for predicting no change", "least_change_taken_as_resolved": "26%"}, "mean bond length": {"bar": "missed, with an error in a change of 2.7% among films, against a bar of 2% and 22% for predicting no change", "least_change_taken_as_resolved": "4%"}, "mean coordination number": {"bar": "missed, with an error in a change of 13% (15% among films), against a bar of 10% and 69% for predicting no change", "least_change_taken_as_resolved": "17%"}}}, "atoms_in_the_cell": {"Hf": 27, "La": 8, "O": 66}, "density_g_per_cm3": 8.708, "youngs_modulus_gpa": 153.886, "mean_coordination": 6.629, "mean_bond_length_angstrom": 2.216, "formation_energy_ev_per_atom": -3.762, "static_dielectric_constant": 22.421, "refractive_index": 2.086, "tauc_gap_ev": 5.481, "bulk_modulus_gpa": 135.706, "shear_modulus_gpa": 58.69, "electronic_dielectric_constant": 4.228, "hse06_gap_between_levels_at_gamma_ev": 5.364, "failures": [], "structure_from_the_learned_potential": {"cubic_cell_side_angstrom": 11.04, "positions_angstrom": {"Hf": [[7.596, 3.251, 9.783], [7.02, 9.462, 7.422], [7.008, 3.666, 6.364], [3.579, 1.238, 0.38], [2.218, 9.08, 8.551], [2.977, 3.348, 5.7], [4.984, 9.847, 4.045], [4.363, 6.137, 2.916], [9.718, 5.438, 1.784], [6.724, 7.828, 1.654], [1.536, 0.249, 4.208], [9.174, 9.662, 2.961], [0.355, 0.32, 0.957], [4.836, 1.057, 8.243], [9.56, 0.802, 5.799], [9.218, 8.281, 10.55], [5.499, 2.419, 3.365], [7.797, 7.037, 4.538], [5.319, 7.187, 10.064], [1.891, 3.274, 2.054], [4.549, 4.255, 8.535], [10.953, 3.21, 10.673], [5.065, 4.206, 0.621], [1.307, 5.496, 7.697], [9.608, 0.018, 9.026], [9.147, 1.885, 2.922], [3.677, 9.208, 0.961]], "La": [[1.745, 6.348, 11.0], [1.398, 1.43, 7.891], [1.211, 7.785, 3.676], [7.917, 6.225, 8.178], [4.458, 7.082, 6.257], [6.973, 0.205, 0.449], [10.52, 8.482, 6.688], [10.413, 4.262, 5.013]], "O": [[4.038, 2.541, 1.869], [2.352, 7.818, 1.678], [9.161, 3.882, 2.948], [2.284, 10.62, 0.248], [8.325, 3.991, 7.964], [3.567, 2.59, 7.637], [5.317, 6.339, 0.982], [7.443, 7.178, 10.619], [3.197, 5.091, 7.036], [8.313, 2.448, 5.415], [8.098, 5.261, 5.521], [5.843, 5.236, 7.196], [0.817, 4.362, 9.284], [7.121, 8.887, 3.45], [1.131, 3.636, 6.608], [1.861, 2.337, 0.143], [7.933, 9.805, 9.39], [9.575, 7.678, 8.692], [8.645, 0.082, 4.126], [10.359, 7.002, 0.563], [8.282, 1.384, 9.824], [2.064, 3.726, 3.974], [5.496, 4.412, 2.69], [9.148, 4.128, 10.863], [10.896, 5.892, 3.302], [9.669, 8.175, 4.266], [6.174, 4.942, 9.87], [3.051, 6.48, 4.333], [0.226, 10.011, 2.666], [5.509, 9.162, 5.812], [9.293, 0.333, 1.601], [3.447, 8.339, 10.121], [10.977, 1.272, 10.054], [7.931, 7.885, 6.387], [10.712, 1.808, 4.356], [2.912, 9.792, 4.066], [5.834, 6.585, 4.311], [8.224, 9.123, 1.193], [0.162, 10.53, 5.498], [7.148, 1.737, 2.608], [1.853, 1.151, 2.435], [4.781, 8.266, 2.572], [0.016, 6.159, 6.373], [6.239, 0.193, 7.28], [6.482, 2.791, 0.351], [4.102, 3.095, 10.226], [0.546, 4.568, 1.066], [8.08, 6.505, 2.478], [5.614, 8.886, 0.212], [3.153, 4.926, 1.531], [5.059, 0.709, 4.253], [10.164, 1.48, 7.582], [3.189, 10.881, 8.208], [4.604, 10.906, 1.632], [5.027, 0.573, 10.139], [5.917, 7.906, 8.294], [10.372, 9.953, 10.688], [3.813, 5.815, 9.629], [2.435, 8.273, 6.806], [8.906, 10.307, 7.067], [1.255, 7.187, 8.862], [5.168, 3.286, 5.253], [0.496, 10.097, 8.292], [2.401, 1.421, 5.568], [6.099, 2.777, 8.198], [10.795, 2.257, 1.566]]}}, "structure_relaxed_by_dft": {"cubic_cell_side_angstrom": 11.003, "positions_angstrom": {"Hf": [[7.571, 3.25, 9.759], [6.944, 9.453, 7.386], [7.009, 3.657, 6.336], [3.524, 1.172, 0.455], [2.218, 9.081, 8.543], [3.007, 3.344, 5.655], [4.928, 9.919, 3.981], [4.266, 6.155, 2.856], [9.671, 5.403, 1.733], [6.702, 7.778, 1.682], [1.508, 0.271, 4.177], [9.139, 9.617, 2.964], [0.334, 0.279, 0.941], [4.788, 1.134, 8.388], [9.528, 0.794, 5.775], [9.176, 8.25, 10.513], [5.501, 2.477, 3.326], [7.769, 7.008, 4.525], [5.304, 7.162, 10.042], [1.876, 3.254, 2.029], [4.553, 4.264, 8.462], [10.91, 3.182, 10.621], [4.988, 4.2, 0.554], [1.3, 5.472, 7.644], [9.576, 0.018, 8.989], [9.113, 1.874, 2.915], [3.672, 9.124, 0.992]], "La": [[1.71, 6.311, 10.951], [1.383, 1.463, 7.843], [1.174, 7.732, 3.712], [7.879, 6.209, 8.152], [4.459, 7.111, 6.182], [6.967, 0.183, 0.473], [10.467, 8.46, 6.682], [10.407, 4.26, 4.965]], "O": [[4.027, 2.527, 1.856], [2.48, 7.627, 1.757], [9.119, 3.866, 2.914], [2.254, 10.506, 0.293], [8.326, 3.978, 7.937], [3.57, 2.612, 7.57], [5.296, 6.319, 0.97], [7.419, 7.142, 10.569], [3.202, 5.117, 7.025], [8.291, 2.442, 5.346], [8.103, 5.243, 5.501], [5.835, 5.241, 7.137], [0.795, 4.345, 9.235], [7.131, 8.865, 3.44], [1.146, 3.644, 6.564], [1.874, 2.337, 0.113], [7.928, 9.754, 9.371], [9.57, 7.627, 8.667], [8.597, 0.081, 4.121], [10.35, 6.992, 0.569], [8.278, 1.392, 9.826], [2.06, 3.71, 3.941], [5.435, 4.429, 2.628], [9.118, 4.143, 10.834], [10.88, 5.846, 3.25], [9.647, 8.125, 4.265], [6.168, 4.941, 9.804], [3.029, 6.434, 4.364], [0.236, 9.959, 2.666], [5.521, 9.203, 5.749], [9.266, 0.303, 1.611], [3.423, 8.275, 10.107], [10.967, 1.245, 10.014], [7.876, 7.858, 6.37], [10.697, 1.783, 4.315], [2.886, 9.773, 4.038], [5.816, 6.566, 4.227], [8.209, 9.064, 1.197], [0.152, 10.493, 5.482], [7.123, 1.701, 2.576], [1.882, 1.128, 2.377], [4.788, 8.249, 2.596], [0.081, 6.184, 6.269], [6.128, 0.208, 7.393], [6.446, 2.804, 0.349], [4.14, 2.942, 10.094], [0.534, 4.527, 1.04], [8.083, 6.48, 2.469], [5.603, 8.844, 0.236], [3.117, 4.878, 1.475], [4.971, 0.814, 4.26], [10.102, 1.5, 7.556], [3.143, 10.917, 8.311], [4.575, 10.806, 1.756], [4.995, 0.463, 10.236], [5.854, 7.899, 8.257], [10.343, 9.908, 10.654], [3.817, 5.687, 9.729], [2.473, 8.348, 6.78], [8.827, 10.301, 7.037], [1.282, 7.163, 8.792], [5.165, 3.341, 5.216], [0.472, 10.061, 8.268], [2.378, 1.433, 5.536], [6.11, 2.792, 8.153], [10.757, 2.225, 1.545]]}}, "run_times": ["melt and quench on the learned potential PET-MAD-S 1.6 (with VASP's single points, to correct its pressure), 6 runs (96 to 104 atoms): 5,005 to 9,698 s each on 4 vCPUs (AMD EPYC).", "r²SCAN+rVV10 relaxation in VASP, 6 runs (96 to 104 atoms): 592 to 2,139 s each on 16 vCPUs (AMD EPYC).", "r²SCAN response to a field in VASP, 4 runs (96 to 104 atoms): 1,315 to 3,222 s each on 16 vCPUs (AMD EPYC, Intel Xeon).", "r²SCAN+rVV10 force constants in VASP, 4 runs (96 to 104 atoms): 790 to 1,289 s each on 16 vCPUs (AMD EPYC, Intel Xeon).", "r²SCAN+rVV10 elastic constants in VASP, 6 runs (96 to 104 atoms): 1,539 to 2,116 s each on 16 vCPUs (AMD EPYC, Intel Xeon).", "HSE06 levels in VASP, 4 runs (96 to 104 atoms): 233 to 362 s each on 16 vCPUs (AMD EPYC, Intel Xeon).", "r²SCAN optical spectrum in VASP, 4 runs (96 to 104 atoms): 646 to 1,084 s each on 16 vCPUs (AMD EPYC, Intel Xeon)."]}